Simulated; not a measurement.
{"formula": "K3NaMo2O8", "space_group": "P-3m1", "property": "Bader charges", "method": {"name": "r²SCAN, with Bader's analysis of the density", "program": "our DFT code", "known_error": "In our tests on over 100 crystals, our DFT code's and VASP's mean charges of an element differed by 0.01 e in the median, and by about 0.3 e at most, in perchlorates, where our DFT code's match a calculation with all the electrons."}, "notes": ["A Bader charge is not an oxidation state: in a salt it's usually smaller, and in an alloy it also counts how the atoms share the space.", "Our own script averages the atoms' charges, and gives any maximum of the density on a bond between two like atoms of a non-metal or metalloid to those atoms.", "The remaining notes are on the crystal's structure and ground state.", "In a wide-gap oxide of Ti, V, Nb, Ta, Mo or W, the gap in r²SCAN is typically 0 to 15% below the measured edge of absorption, by our tests."], "structure": {"cell": {"a": 5.995, "c": 7.618}, "sites": [["K", "1a", 0, 0, 0], ["K", "2d", "1/3", "2/3", 0.3484], ["Na", "1b", 0, 0, 0.5], ["Mo", "2d", "1/3", "2/3", 0.7863], ["O", "2d", "1/3", "2/3", 0.0168], ["O", "6i", 0.1748, 0.8252, 0.7001]], "relaxed_in": "r²SCAN", "starting_structure": "a calculated one from the Materials Cloud three-dimensional crystals database, as copied in the data set Massive Atomic Diversity"}, "values": {"mean_charges_e": {"K": 0.88, "Na": 0.89, "Mo": 2.66, "O": -1.1}, "mean_basin_volumes_Å3": {"K": 19.7, "Na": 8.2, "Mo": 11.0, "O": 18.5}}, "ground_state": {"method": "r²SCAN", "program": "our DFT code", "energy_above_hull_meV_per_atom": 5, "magnetic_order": "none"}, "run_times": {"this_property": ["Our DFT code, r²SCAN single point with Bader charges (14 atoms, 240 k-points): 12 s on 4 vCPUs (AMD EPYC)."]}}